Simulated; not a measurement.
{"formula": "Y7InSe5", "space_group": "Cmcm", "property": "Bader charges", "method": {"name": "r²SCAN+rVV10, with Bader's analysis of the density", "program": "our DFT code", "known_error": "In our tests on over 100 crystals, our DFT code's and VASP's mean charges of an element differed by 0.01 e in the median, and by about 0.3 e at most, in perchlorates, where our DFT code's match a calculation with all the electrons."}, "notes": ["Sites are numbered by element in the order of the structure's list, and are given only where an element's atoms differ by 0.05 e or more.", "A Bader charge is not an oxidation state: in a salt it's usually smaller, and in an alloy it also counts how the atoms share the space.", "Our own script averages the atoms' charges, and gives any maximum of the density on a bond between two like atoms of a non-metal or metalloid to those atoms.", "Electrons between the atoms, as in an electride, count as an atom's unless the density has a maximum there."], "values": {"mean_charges_e": {"Y": 1.52, "In": -2.28, "Se": -1.67}, "charges_of_unlike_sites_e": {"Y1": 1.37, "Y2": 1.61, "Y3": 1.29, "Y4": 1.72, "Se1": -1.55, "Se2": -1.7, "Se3": -1.69}, "mean_basin_volumes_Å3": {"Y": 18.2, "In": 44.6, "Se": 31.3}}, "structure": {"cell": {"a": 4.037, "b": 13.481, "c": 24.135}, "sites": [["Y", "4c", 0, 0.4805, 0.25], ["Y", "8f", 0, 0.0979, 0.6166], ["Y", "8f", 0, 0.1804, 0.1764], ["Y", "8f", 0, 0.3609, 0.5358], ["In", "4c", 0, 0.8059, 0.25], ["Se", "4a", 0, 0, 0], ["Se", "8f", 0, 0.2746, 0.0714], ["Se", "8f", 0, 0.4542, 0.6394]], "relaxed_in": "r²SCAN+rVV10", "starting_structure": "a calculated one from the Alexandria database"}, "ground_state": {"method": "r²SCAN+rVV10", "program": "our DFT code", "energy_above_hull_meV_per_atom": 0, "magnetic_order": "none"}, "run_times": {"this_property": ["Our DFT code, r²SCAN+rVV10 single point with Bader charges (26 atoms, 160 k-points): 85 s on 16 vCPUs (Intel Xeon)."]}}